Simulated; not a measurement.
{"formula": "RuIn3", "space_group": "P4_2/mnm", "property": "relaxed structure and ground state", "method": {"name": "optB88-vdW", "program": "VASP 6.6.1", "in_general": "The crystal is relaxed with density functional theory in VASP, a plane-wave PAW code, using optB88-vdW, a nonlocal van der Waals functional, with spin. DFT starts from a learned potential's guess (PET-MAD or PET-OMat) where that lies near the starting structure, and from the starting structure too where the guess goes far. A few collinear magnetic orders are tried wherever a moment survives, and the relaxation keeps the starting symmetry unless such an order lowers it. All this is at 0 K, for perfectly ordered crystals, without zero-point energy, spin–orbit coupling or a Hubbard U. VASP gives the energies, forces and stresses, and our own optimiser moves the atoms and the cell, with the stress corrected for the finite cutoff."}, "structure": {"cell": {"a": 7.079, "c": 7.352}, "sites": [["Ru", "4f", 0.1554, 0.1554, 0], ["In", "4c", 0, 0.5, 0], ["In", "8j", 0.3445, 0.3445, 0.2626]], "relaxed_in": "optB88-vdW", "starting_structure": "a calculated one from the Materials Project", "before_relaxation": {"space_group": "P4_2/mnm", "cell": {"a": 7.029, "c": 7.314}, "sites": [["Ru", "4f", 0.1559, 0.1559, 0], ["In", "4c", 0, 0.5, 0], ["In", "8j", 0.3447, 0.3447, 0.2635]]}}, "values": {"volume_Å3_per_atom": 23.03, "density_g_per_cm3": 8.03, "formation_energy_eV_per_atom": -0.121, "band_gap_eV": 0.21, "least_direct_gap_eV": 0.55, "magnetic_order": "none"}, "notes_on_the_results": {"notes": ["Relaxed RuIn₃: space group P4_2/mnm, 16 atoms in the primitive cell, 23.03 Å³ per atom, 8.03 g/cm³", "Neighbours: Ru has 8 In (2 at 2.68, 2 at 2.70 and 4 at 2.81 Å) and 1 Ru at 3.11 Å. In1 has 2 Ru at 2.68 Å (180° apart) and 8 In (4 at 3.19 and 4 at 3.30 Å). In2 has 3 Ru (1 at 2.70 and 2 at 2.81 Å) and 5 In (1 at 3.11, 2 at 3.19 and 2 at 3.30 Å).", "Formation energy: −0.121 eV per atom, from hcp Ru (space group P6_3/mmc) and tetragonal In (space group I4/mmm).", "Magnetism: no moments survive from a start with parallel spins.", "Band gap (optB88-vdW): 0.21 eV, indirect, from a point near k = (0.46, 0.42, 0.5) to a point near k = (0, 0, 0.39). The least direct gap is 0.55 eV, at a point near k = (0.44, 0.44, 0). Here k is in the reciprocal axes of the conventional cell."]}, "run_times": {"this_calculation": ["VASP, optB88-vdW single point, 3 runs (16 atoms): from 2.1 min (3×3×3 k-mesh, spin-polarised, light settings) to 2.2 min (54 k-points) on 32 vCPUs (Intel Xeon), summing to 6.5 min.", "The learned potential PET-OMat, finite-difference Hessian to precondition DFT's relaxation (16 atoms): 14 s on 4 vCPUs (Intel Xeon).", "VASP, optB88-vdW relaxation (16 atoms, 36 k-points, 3 steps): 4.0 min on 32 vCPUs (Intel Xeon).", "VASP, optB88-vdW single point with band energies (16 atoms, 54 k-points, bands at 91 k-points): 18 min on 32 vCPUs (Intel Xeon).", "Together these used 15 vCPU-hours."]}}